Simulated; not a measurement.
{"formula": "Tl2UI4F2", "space_group": "C2/m", "property": "refractive index and optical absorption", "method": {"name": "r²SCAN+U by independent particles, moved to HSE06's gap, without excitons, local fields, phonons or spin–orbit coupling", "program": "dft", "known_error": "We have no test on magnets, and in our tests on 54 other crystals with direct gaps over 1.2 eV, it missed the refractive index measured below the gap by 3% on average."}, "notes": ["Spin–orbit coupling, which is left out, splits a partly filled f shell, and may change the gap and this spectrum markedly.", "The onsets share the error of HSE06's gap. We have no test on such magnets, and in our tests on four magnetic dioxides of actinides HSE06 missed the measured gap by 0.3 eV on average.", "Coordinates of k are in the reciprocal axes of the conventional cell.", "The remaining notes are on the crystal's structure and ground state.", "The ground state's moments on uranium are the spins alone, without the orbital moments that spin–orbit coupling brings. The real moments on uranium, and their order, may be quite different, or they may vanish.", "In our tests on UO₂, CeO₂ and CeF₃, the gap in r²SCAN+U was about 1 to 3 eV too narrow (against the measured gaps in Chen and Kaltsoyannis, J. Phys. Chem. C 126, 11426, 2022; Lukens et al., Chemical Science, 2023; and Itoh et al., Journal of Luminescence, 2009).", "With spin–orbit coupling a gap in r²SCAN+U is usually too narrow, so it needn't be nearer the real one than the gap without.", "r²SCAN+U can choose the wrong magnetic order, or give one to a crystal that really has none."], "caution": "The crystal's structure or ground state is in some doubt; see the notes after the results.", "values": {"refractive_index_at_long_wavelengths": 2.04, "electronic_permittivity": 4.17, "refractive_index_at_589_nm": 2.11, "refractive_index_at_589_nm_by_polarisation": {"at 39° from c": 2.02, "at 39° from a": 2.14, "along b": 2.17}, "birefringence_at_long_wavelengths": 0.126, "birefringence_at_589_nm": 0.148, "abbe_number": 20, "onset_of_direct_absorption_at_1_per_μm_eV": 3.89, "onset_above_band_gap_eV": 0.73, "onset_of_direct_absorption_at_10_per_μm_eV": 4.53, "direct_absorption_at_589_nm_per_μm": 0, "efficiency_of_an_ideal_solar_cell_0.5_μm_thick_by_direct_absorption_percent": 0.4}, "structure": {"cell": {"a": 12.453, "b": 8.569, "c": 6.087, "beta": 90.43}, "sites": [["Tl", "4i", 0.3534, 0, 0.2328], ["U", "2a", 0, 0, 0], ["I", "8j", 0.1258, 0.2591, 0.248], ["F", "4i", 0.1192, 0, 0.7733]], "relaxed_in": "r²SCAN+U (U = 1 eV on uranium)", "starting_structure": "a calculated one from the Alexandria database"}, "ground_state": {"method": "r²SCAN+U", "program": "dft", "energy_above_hull_meV_per_atom": 62, "magnetic_order": "ferromagnetic", "kind_of_order_is_decided_in_this_method": false}, "notes_on_the_results": {"notes": ["Every transition is moved up by 1.23 eV, which makes the least direct gap 3.34 eV, as in HSE06. The band gap in HSE06 is 3.16 eV, and without phonons nothing is absorbed between the two.", "The transition across r²SCAN+U's least direct gap, at the zone-boundary point k = (0, 0, 0.5), is forbidden or nearly so: its Kane energy 2|p|²/m is under 0.01 eV. The first transition at that point whose mean Kane energy is 1 eV or more lies 2.16 eV higher.", "Direct absorption that is under 1 per μm, but can still matter in a thick piece, begins at the least direct gap of 3.34 eV.", "Some polarisation reaches 1 per μm at 3.64 eV, and at 4.34 eV all of them do, a spread of 0.70 eV. The first polarisation lies at 39° from a and the last at 9° from c, 60° apart. In between, the strongest absorption falls back to 0.02 per μm, at 3.78 eV.", "Up to 10 eV, the mean ε₂, smoothed by 0.1 eV, has peaks of 8.4 at 6.3 eV and 4.6 at 9.8 eV.", "Sunlight (AM1.5G) offers 1.2 mA/cm² above the band gap of 3.16 eV, of which a film 500 nm thick on a mirror, with no reflection at its front, absorbs 0.1 by direct transitions. With only the radiative loss of a perfect absorber with that gap, a film's efficiency would be 0.4%.", "In a magnet one shift for all transitions is crude, and those within an ion's own shell, which colour many such crystals, are missing. With Tl and uranium, spin–orbit coupling could lower the edge by anything from almost nothing to about 1.2 eV, and no value from this spectrum is corrected for that. If p, d or f levels of Tl, uranium and I form a band edge, spin–orbit coupling mixes them, which can brighten a weak or forbidden transition, though not one that parity forbids, and can shrink the spread between polarisations. r²SCAN+U misplaces the f levels of uranium, so the transitions from or to them are unreliable.", "The remaining notes are on the crystal's structure and ground state.", "The magnetic order is undecided, since the lowest states are too close to rank with confidence.", "The gap depends on the order: in r²SCAN+U and on the same k-points, another state, with opposed spins and no net moment, has a gap that is 0.06 eV wider."]}, "run_times": {"this_property": ["HSE06 single point with band energies, 2 runs (9 atoms, 36 k-points, bands at 5 k-points, spin-polarised): 5.8 to 7.8 min each on 16 vCPUs (Intel Xeon).", "PBEsol+U single point, 2 runs (9 atoms, 8 k-points, spin-polarised): 20 to 98 s each on 4 vCPUs (Intel Xeon).", "PBEsol+U search for the lowest filling of the orbitals (9 atoms, 8 k-points, spin-polarised, light settings): 7.4 min on 4 vCPUs (Intel Xeon).", "r²SCAN+U single point with independent-particle optics, 2 runs (9 atoms, 192 k-points, spin-polarised): 2.5 min (1 k-point for the optics, 31 empty bands) and 16 min (68 empty bands, k·p interpolation between the k-points) on 16 vCPUs (Intel Xeon).", "Together these used 9.3 vCPU-hours."]}}